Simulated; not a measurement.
{"formula": "TbCuS2", "space_group": "P2_1/c", "property": "band gap under pressure", "method": {"name": "r²SCAN, from cells of slightly less and more volume with the shape and atoms relaxed, at 0 K", "program": "our DFT code", "known_error": "In our tests of r²SCAN on nine mostly stiff crystals without moments, the gap's dE/d ln V was on average 1.0 eV from the measured one and its dE/dP 7 meV per GPa, though a soft crystal's error per GPa can be many times that; none of those tests used our PAW files with 4f in the core."}, "notes": ["With 4f held in the core, the band edges are those of the other electrons, and the real crystal may have a 4f level between them.", "The remaining notes are on the crystal's structure and ground state.", "Tb is calculated as trivalent, with its 4f electrons held in the core, so their moment and levels are left out. Its PAW file is pslibrary's, regenerated with an added f projector that was set by agreement with VASP.", "r²SCAN puts Cu's and Ag's filled d levels too high, so such a compound's gap is typically 0.6 to 1.1 eV too narrow, and can close."], "caution": "Some of these results are doubtful; see the notes after them.", "values": {"gap_slope_with_pressure_meV_per_GPa": 2.3, "gap_slope_with_log_volume_eV": -0.2, "least_direct_gap_slope_with_log_volume_eV": -0.2, "hydrostatic_bulk_modulus_GPa": 87.3}, "structure": {"cell": {"a": 6.382, "b": 7.006, "c": 6.731, "beta": 97.46}, "sites": [["Tb", "4e", 0.1932, 0.0492, 0.3019], ["Cu", "4e", 0.4174, 0.6574, 0.4459], ["S", "4e", 0.0762, 0.7266, 0.4975], ["S", "4e", 0.4108, 0.115, 0.7198]], "relaxed_in": "r²SCAN", "starting_structure": "a measured one from the Crystallography Open Database"}, "ground_state": {"method": "r²SCAN", "program": "our DFT code", "energy_above_hull_meV_per_atom": 0, "band_gap_eV": 1.49, "magnetic_order_without_4f_moments": "none"}, "notes_on_the_results": {"notes": ["With 2% less and more volume (steps of 0.02 in ln V), and the shape and atoms relaxed, the pressure changes by +1.82 and −1.67 GPa, which is a bulk modulus of 87.3 GPa. Each 1% of volume changes a by 0.43%, b by 0.23% and c by 0.34%, and the angles too.", "The r²SCAN gap changes by +2 meV when squeezed and by −7 meV when stretched, so dE/d ln V is −0.20 eV and dE/dP is 2.3 meV per GPa. The two sides differ, so that slope is rough.", "The gap stays direct, so the least direct gap has nearly the same slope.", "A slope of under 1 eV in the volume is within the method's error, so even its sign is unsure.", "The remaining notes are on the crystal's structure and ground state.", "Learned potentials relaxed some other structures of this formula and put them higher, and DFT didn't calculate them, so one may still be lower."]}, "run_times": {"this_property": ["Our DFT code, r²SCAN relaxation in a fixed cell, 9 runs (16 atoms, 126 k-points): from 18 s (2 steps) to 38 s (4 steps) on 16 vCPUs (AMD EPYC), summing to 3.8 min.", "Our DFT code, r²SCAN single point with band energies, 3 runs (16 atoms, 36 k-points): from 9 s to 11 s (both of those: bands at 54 k-points) on 16 vCPUs (AMD EPYC), summing to 30 s.", "Together these used 69 vCPU-minutes."]}}